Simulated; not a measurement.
{"material": "amorphous SiO₂/largely crystalline HfO₂ with an oxide layer of 75% Dy and 25% Y", "family": "dipole layers between amorphous silica and largely crystalline hafnia", "design": {"dopant": "Y", "codopant": "Dy", "share": 75}, "added_cations_1e14_per_cm2": {"Dy": 5.44, "Y": 1.81}, "method": "Learned potentials made this structure. NEP89 quenched the two films, and PET-MAD relaxed them, and then, with every mass set to 25 u, melted the middle of the stack at 5000 K, held it at 3200 K for 4.5 ps, cooled it to 1400 K in 9 ps and then to 100 K, and relaxed it. r²SCAN in our DFT code at 500 eV (PAW, Γ point, dipole correction) then relaxed it for up to 12 steps, towards 0.12 eV/Å. Atoms tagged 0 stayed where the potentials put them, and those tagged 2 moved as one body. The undoped stacks' and crystalline oxides' values were calculated beforehand in our DFT code, with the same PAW files. A threshold shift is the vacuum step of a blank, which is the same stack with a layer of HfO₂, less this stack's. The learned potential is poor for open 4f shells, so it melted Y in place of Dy, and only the DFT relaxation tells the two apart. There Dy is trivalent, with its 4f electrons held in the core, so their levels are left out of the gap.", "check_against_measurements": "This method missed its check: for six elements, differences between mean shifts were 0.32 V off, where 0.25 was allowed and predicting no change gives 0.44. That supports a large change's direction, and not its size. The other quantities are unchecked. Measured with Dy alone, in other stacks: about −0.25 V from a 1 nm cap, of which an unknown share reached the interface (Van Elshocht et al., Journal of Vacuum Science and Technology B 27, 209, 2009). Measured with Y alone, in other stacks: −0.14 V for 0.1 nm of its oxide, and −0.22 V for 0.7 nm (Zheng et al., IEEE Transactions on Electron Devices, 2022).", "limits": "There is no silicon channel, gate metal or fixed charge, and the layer was put at the interface by hand. The potentials have no explicit long-range electrostatics. PET-MAD's energies favour large dipoles more than r²SCAN's do, so it probably exaggerates differences between layers. The slab's free faces can set its gap. The melt's height is fixed by an assumed volume for each oxide, which the added thickness mostly repeats.", "note": "This is one small glass. Its step scatters from glass to glass by 0.6 to 1.2 V, depending on the layer, so only the mean of many is a prediction. A state's shares are as our DFT code divides it among the atoms, and another division would give other shares.", "caution": "Some of these results are doubtful; see the notes after them.", "zero_of_the_shifts": "The blank only adds HfO₂ to HfO₂, which should shift nothing, yet its vacuum step lies 0.26 ± 0.05 V from that of the stack with no layer, for an unknown cause. So the zero of these shifts is unsure by about that much, and those from the blank were mostly more negative than the measured ones.", "threshold_shift_of_all_cells_V": {"mean": -0.321, "standard_error": 0.068, "cells": 128, "mean_from_the_stack_with_no_layer": -0.056}, "r2SCAN": {"vacuum_step_hafnia_less_silica_eV": -1.385, "slab_gap_eV": 4.025, "highest_filled_state_shares": {"O": 0.94, "Si": 0.02, "Hf": 0.0, "Dy": 0.02, "Y": 0.02}, "lowest_empty_state_shares": {"O": 0.51, "Si": 0.01, "Hf": 0.42, "Dy": 0.04, "Y": 0.01}, "threshold_shift_V": -0.295, "largest_force_left_eV_per_angstrom": 0.118, "dopants": {"Dy": {"effective_coordination_number": 5.07, "oxygen_bond_angstrom": 2.276, "share_of_its_oxygens_on_Si": 0.46, "share_of_its_oxygens_on_Hf": 0.58}, "Y": {"effective_coordination_number": 5.98, "oxygen_bond_angstrom": 2.341, "share_of_its_oxygens_on_Si": 0.5, "share_of_its_oxygens_on_Hf": 0.42}}, "Si_O_Si_bridges": 41, "oxygens_on_one_Si": 14, "O_O_bonds": 0}, "structure_from_the_learned_potentials": {"cell_angstrom": [10.5, 10.5, 29.0], "elements": "O O Si O O Si O Si Si O O O Si O O O O O O O O O O Si O O O O O Si Si O Si Si O O O O Si O O O O Si Si O Si Si Si O O Si Si O Si O O O Si O O O Si O Si O O Si O O O Si O O Hf O O O Hf O Hf O O O O O O Hf O O Hf O O O O O Hf O Hf O Hf O Hf O Hf Hf O Hf Hf Hf O Hf O O Hf O O Hf O Hf O Hf O O O O O O O O Hf Hf O Hf O O O O Hf O Hf O O O Dy Dy O O O Dy Dy O Y O O O O O O Y O O Dy Dy", "tags": "10111001000001111011110001100110010111100010001010000010110100100001101012122121121112211211112112221122221222212121212211221221111211122221121211111111111111111111", "positions_angstrom": [[6.759, 6.791, 10.991], [4.267, 9.809, 8.685], [1.711, 8.694, 11.872], [4.63, 0.142, 14.648], [0.443, 9.746, 12.144], [1.011, 0.326, 6.638], [6.202, 9.382, 6.765], [6.246, 0.118, 11.417], [4.406, 6.244, 7.106], [1.91, 1.123, 5.536], [3.037, 5.492, 7.497], [6.726, 3.792, 5.077], [10.164, 8.204, 6.525], [1.111, 6.339, 9.823], [8.831, 8.322, 13.2], [1.107, 7.255, 12.256], [8.368, 2.874, 11.69], [7.624, 4.59, 7.495], [2.699, 1.043, 10.081], [4.618, 0.146, 11.504], [2.917, 8.972, 12.873], [2.165, 8.999, 10.289], [8.337, 10.475, 7.755], [10.288, 6.881, 9.066], [7.386, 8.302, 8.804], [1.887, 3.949, 9.254], [7.127, 9.303, 11.076], [5.408, 3.419, 7.359], [9.9, 5.67, 8.061], [3.486, 1.342, 11.477], [6.441, 6.242, 12.473], [10.489, 1.35, 7.343], [3.357, 1.663, 6.063], [1.624, 4.947, 10.524], [8.288, 2.269, 6.423], [0.533, 4.35, 11.571], [3.042, 5.083, 11.369], [4.319, 2.755, 11.554], [7.661, 7.954, 10.334], [9.252, 4.658, 5.573], [2.946, 2.609, 7.344], [0.332, 9.541, 5.912], [5.815, 7.279, 13.546], [2.288, 4.052, 7.672], [7.985, 3.82, 6.105], [8.599, 2.178, 9.059], [7.604, 2.574, 10.293], [4.647, 9.438, 7.144], [2.742, 10.118, 9.258], [0.233, 6.815, 5.89], [1.908, 10.267, 7.862], [6.268, 4.406, 8.348], [8.918, 1.454, 7.662], [4.84, 5.424, 5.741], [6.239, 0.324, 14.432], [10.433, 8.205, 8.139], [3.799, 4.045, 13.858], [6.646, 3.814, 9.791], [7.622, 9.087, 7.418], [9.194, 7.287, 10.277], [4.16, 0.255, 6.291], [5.475, 5.844, 8.315], [9.819, 9.613, 13.358], [4.175, 7.852, 6.897], [10.364, 5.351, 6.528], [8.543, 8.26, 6.366], [1.026, 4.237, 6.671], [4.098, 4.219, 12.237], [5.573, 4.888, 12.277], [4.233, 2.712, 5.147], [6.644, 1.282, 10.396], [5.255, 3.833, 5.762], [2.341, 9.108, 16.152], [6.735, 0.797, 23.863], [6.932, 2.585, 19.893], [6.738, 4.297, 23.873], [1.484, 0.795, 23.863], [5.846, 0.829, 20.26], [2.78, 9.538, 23.494], [0.456, 3.084, 17.873], [7.068, 4.568, 17.335], [9.505, 2.545, 22.104], [1.41, 1.607, 15.524], [7.905, 6.346, 17.646], [2.905, 7.166, 18.601], [9.177, 7.797, 23.915], [6.783, 6.044, 21.911], [4.321, 5.256, 15.673], [8.026, 4.286, 19.257], [6.78, 9.547, 21.906], [4.13, 3.367, 18.547], [0.082, 9.185, 17.793], [5.451, 7.812, 20.139], [8.307, 8.162, 19.685], [6.784, 2.553, 21.909], [9.488, 0.966, 16.519], [10.215, 2.755, 16.113], [1.532, 6.041, 21.911], [2.782, 2.541, 23.497], [6.736, 7.798, 23.864], [6.64, 9.46, 19.795], [9.93, 3.448, 14.108], [8.031, 9.544, 23.49], [4.252, 9.54, 22.104], [0.118, 0.795, 22.389], [8.032, 2.543, 23.493], [5.071, 7.237, 16.193], [8.032, 6.044, 23.496], [2.781, 6.039, 23.499], [0.117, 7.794, 22.39], [3.925, 7.791, 23.921], [0.78, 10.304, 16.238], [3.93, 4.289, 23.923], [2.899, 1.896, 18.943], [5.366, 7.791, 22.393], [8.194, 0.248, 19.093], [4.254, 6.041, 22.11], [9.9, 9.55, 19.585], [1.484, 7.791, 23.866], [0.121, 4.294, 22.394], [3.756, 3.466, 16.492], [1.611, 6.1, 19.745], [9.176, 0.791, 23.914], [9.503, 9.545, 22.098], [5.078, 5.289, 17.816], [3.924, 0.786, 23.917], [1.534, 2.551, 21.91], [0.198, 7.669, 20.278], [0.189, 4.507, 20.292], [2.696, 6.367, 15.329], [4.825, 7.407, 18.21], [5.371, 4.293, 22.397], [7.042, 9.677, 15.28], [1.213, 2.671, 19.642], [0.213, 0.859, 20.184], [4.257, 2.544, 22.11], [1.53, 9.542, 21.907], [9.18, 4.292, 23.917], [5.366, 0.791, 22.391], [0.032, 9.226, 14.823], [9.008, 6.184, 19.349], [1.487, 4.294, 23.872], [5.403, 3.781, 20.16], [9.504, 6.044, 22.107], [7.652, 3.502, 14.036], [3.377, 2.004, 14.744], [6.602, 1.753, 15.137], [9.38, 0.663, 13.46], [0.189, 6.148, 18.234], [10.07, 6.077, 12.965], [0.01, 2.196, 12.401], [6.344, 4.879, 15.389], [3.848, 8.448, 14.659], [6.689, 0.509, 12.915], [8.375, 3.514, 16.27], [9.779, 6.499, 15.127], [2.652, 4.406, 19.431], [2.404, 1.565, 12.692], [5.873, 9.282, 17.97], [7.67, 7.424, 14.951], [6.227, 2.573, 17.966], [7.829, 5.688, 13.189], [0.93, 7.175, 16.348], [7.361, 0.632, 17.014]]}, "structure_after_r2SCAN": {"cell_angstrom": [10.5, 10.5, 29.0], "elements": "O O Si O O Si O Si Si O O O Si O O O O O O O O O O Si O O O O O Si Si O Si Si O O O O Si O O O O Si Si O Si Si Si O O Si Si O Si O O O Si O O O Si O Si O O Si O O O Si O O Hf O O O Hf O Hf O O O O O O Hf O O Hf O O O O O Hf O Hf O Hf O Hf O Hf Hf O Hf Hf Hf O Hf O O Hf O O Hf O Hf O Hf O O O O O O O O Hf Hf O Hf O O O O Hf O Hf O O O Dy Dy O O O Dy Dy O Y O O O O O O Y O O Dy Dy", "tags": "10111001000001111011110001100110010111100010001010000010110100100001101012122121121112211211112112221122221222212121212211221221111211122221121211111111111111111111", "positions_angstrom": [[6.741, 6.779, 10.887], [4.267, 9.809, 8.685], [1.699, 8.693, 11.794], [4.683, 0.19, 14.458], [0.403, 9.72, 11.99], [1.011, 0.326, 6.638], [6.202, 9.382, 6.765], [6.252, 0.132, 11.328], [4.406, 6.244, 7.106], [1.91, 1.123, 5.536], [3.037, 5.492, 7.497], [6.726, 3.792, 5.077], [10.164, 8.204, 6.525], [1.128, 6.346, 9.792], [8.814, 8.353, 13.105], [1.153, 7.247, 12.222], [8.374, 2.861, 11.643], [7.624, 4.59, 7.495], [2.669, 1.011, 10.065], [4.629, 0.139, 11.447], [2.88, 9.076, 12.782], [2.17, 8.941, 10.217], [8.337, 10.475, 7.755], [10.288, 6.881, 9.066], [7.386, 8.302, 8.804], [1.892, 3.931, 9.243], [7.124, 9.302, 11.058], [5.408, 3.419, 7.359], [9.9, 5.67, 8.061], [3.49, 1.327, 11.43], [6.457, 6.214, 12.362], [10.489, 1.35, 7.343], [3.357, 1.663, 6.063], [1.664, 4.965, 10.482], [8.288, 2.269, 6.423], [0.594, 4.356, 11.531], [3.112, 5.116, 11.262], [4.322, 2.744, 11.458], [7.672, 7.957, 10.322], [9.252, 4.658, 5.573], [2.946, 2.609, 7.344], [0.332, 9.541, 5.912], [5.788, 7.243, 13.406], [2.288, 4.052, 7.672], [7.985, 3.82, 6.105], [8.599, 2.178, 9.059], [7.588, 2.57, 10.261], [4.647, 9.438, 7.144], [2.741, 10.096, 9.24], [0.233, 6.815, 5.89], [1.908, 10.267, 7.862], [6.268, 4.406, 8.348], [8.918, 1.454, 7.662], [4.84, 5.424, 5.741], [6.286, 0.396, 14.286], [10.433, 8.205, 8.139], [3.825, 4.095, 13.733], [6.643, 3.821, 9.786], [7.622, 9.087, 7.418], [9.205, 7.277, 10.283], [4.16, 0.255, 6.291], [5.475, 5.844, 8.315], [9.829, 9.615, 13.246], [4.175, 7.852, 6.897], [10.364, 5.351, 6.528], [8.543, 8.26, 6.366], [1.026, 4.237, 6.671], [4.141, 4.218, 12.123], [5.641, 4.827, 12.172], [4.233, 2.712, 5.147], [6.625, 1.276, 10.28], [5.255, 3.833, 5.762], [2.454, 9.245, 15.943], [6.891, 0.931, 23.601], [7.101, 2.701, 19.654], [6.894, 4.43, 23.611], [1.64, 0.929, 23.601], [5.978, 0.967, 20.009], [2.936, 9.671, 23.232], [0.526, 3.198, 17.682], [7.172, 4.671, 17.133], [9.661, 2.679, 21.842], [1.493, 1.723, 15.37], [8.011, 6.472, 17.386], [3.055, 7.273, 18.38], [9.333, 7.931, 23.653], [6.939, 6.177, 21.649], [4.427, 5.354, 15.498], [8.159, 4.426, 19.02], [6.936, 9.681, 21.644], [4.266, 3.469, 18.361], [0.224, 9.307, 17.58], [5.608, 7.939, 19.902], [8.444, 8.291, 19.42], [6.94, 2.687, 21.647], [9.583, 1.047, 16.322], [10.294, 2.84, 15.932], [1.688, 6.175, 21.649], [2.938, 2.675, 23.235], [6.892, 7.932, 23.602], [6.782, 9.596, 19.548], [9.978, 3.517, 13.943], [8.188, 9.677, 23.227], [4.408, 9.673, 21.842], [0.274, 0.929, 22.127], [8.188, 2.677, 23.231], [5.249, 7.34, 15.995], [8.188, 6.178, 23.234], [2.937, 6.172, 23.236], [0.273, 7.928, 22.128], [4.081, 7.925, 23.659], [0.868, 10.392, 16.001], [4.086, 4.423, 23.661], [3.02, 1.996, 18.69], [5.522, 7.925, 22.131], [8.332, 0.387, 18.881], [4.41, 6.175, 21.848], [10.04, 9.68, 19.356], [1.64, 7.924, 23.604], [0.277, 4.428, 22.132], [3.856, 3.579, 16.326], [1.737, 6.22, 19.49], [9.333, 0.925, 23.652], [9.66, 9.679, 21.836], [5.195, 5.4, 17.612], [4.081, 0.92, 23.654], [1.69, 2.685, 21.648], [0.337, 7.796, 20.02], [0.319, 4.648, 20.038], [2.82, 6.486, 15.172], [4.965, 7.528, 17.999], [5.527, 4.427, 22.135], [7.11, 9.769, 15.123], [1.361, 2.794, 19.412], [0.356, 0.99, 19.934], [4.413, 2.677, 21.848], [1.686, 9.676, 21.645], [9.336, 4.426, 23.655], [5.522, 0.925, 22.129], [0.113, 9.199, 14.67], [9.138, 6.313, 19.079], [1.644, 4.428, 23.61], [5.571, 3.914, 19.932], [9.661, 6.178, 21.845], [7.7, 3.526, 13.876], [3.478, 2.067, 14.655], [6.574, 1.846, 14.982], [9.456, 0.682, 13.394], [0.32, 6.276, 17.974], [10.085, 6.046, 12.869], [0.077, 2.206, 12.311], [6.435, 4.961, 15.204], [3.944, 8.517, 14.48], [6.747, 0.623, 12.777], [8.422, 3.531, 16.087], [9.823, 6.516, 14.986], [2.78, 4.511, 19.208], [2.425, 1.592, 12.643], [6.001, 9.424, 17.74], [7.674, 7.439, 14.857], [6.342, 2.692, 17.759], [7.862, 5.712, 13.053], [1.003, 7.309, 16.098], [7.46, 0.767, 16.812]]}, "notes_on_the_results": {"known_limit": "Where our DFT code holds a lanthanide's 4f shell in the core, it uses pslibrary's PAW files with an added f projector. That projector was set by agreement with VASP, so a repeat in VASP isn't wholly independent. "}, "run_times": ["melt and quench of 2 cells with the learned potential PET-MAD, 64 runs (164 atoms): 2,912 to 4,964 s each on 4 vCPUs (AMD EPYC, Intel Xeon).", "r²SCAN relaxation in our DFT code, 128 runs (164 atoms): 131 to 1,145 s each on 16 vCPUs (AMD EPYC, Intel Xeon).", "HSE06 single point in our DFT code, 4 runs (164 atoms): 548 to 1,209 s each on 16 vCPUs (AMD EPYC, Intel Xeon)."]}